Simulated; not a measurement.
{"formula": "CrRu3Si2", "space_group": "P4/mmm", "property": "altermagnetism and spin splitting", "method": {"name": "r²SCAN", "program": "dft", "known_error": "Its classing of a given order agreed with a second analysis for all 137 antiferromagnets in our tests, so it is as sure as the calculated order and structure."}, "notes": ["In the calculated order, spins are opposed in all of the Cr–Cr pairs at 2.90 Å and in none at 4.11 Å. The real crystal's pattern can be another.", "The remaining notes are on the crystal's structure and ground state.", "r²SCAN puts the magnetic metals Cr, Fe and Co too low in energy beside many of their compounds, so one that has been made can seem unstable, most of all where that element is among its competing phases.", "r²SCAN can give a metal moments that are too large, or that the real one lacks, and can choose the wrong order."], "values": {"is_altermagnet": false, "largest_spin_moment_within_a_sphere_μB": 2.65}, "structure": {"cell": {"a": 2.905, "c": 9.024}, "sites": [["Cr", "1a", 0, 0, 0], ["Ru", "1d", 0.5, 0.5, 0.5], ["Ru", "2h", 0.5, 0.5, 0.1836], ["Si", "2g", 0, 0, 0.3346]], "relaxed_in": "r²SCAN", "starting_structure": "a calculated one from the Alexandria database"}, "ground_state": {"method": "r²SCAN", "program": "dft", "energy_above_hull_meV_per_atom": 97, "magnetic_order": "antiferromagnetic"}, "notes_on_the_results": {"notes": ["It isn't an altermagnet, since a translation takes one spin's atoms to the other's, which makes the two spins' bands the same at every k-point. None of the orders that were searched is one."]}}